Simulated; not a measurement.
{"formula": "Ir2In2Ga", "space_group": "Ibam", "property": "Bader charges", "method": {"name": "r²SCAN, with Bader's analysis of the density", "program": "our DFT code", "known_error": "In our tests on over 100 crystals, our DFT code's and VASP's mean charges of an element differed by 0.01 e in the median, and by about 0.3 e at most, in perchlorates, where our DFT code's match a calculation with all the electrons."}, "notes": ["A Bader charge is not an oxidation state: in a salt it's usually smaller, and in an alloy it also counts how the atoms share the space.", "Our own script averages the atoms' charges, and gives any maximum of the density on a bond between two like atoms of a non-metal or metalloid to those atoms.", "Electrons between the atoms, as in an electride, count as an atom's unless the density has a maximum there.", "The values leave out spin–orbit coupling."], "caution": "The crystal's structure or ground state is in some doubt; see the notes after the results.", "values": {"mean_charges_e": {"Ir": -1.0, "In": 0.7, "Ga": 0.61}, "mean_basin_volumes_Å3": {"Ir": 21.2, "In": 17.4, "Ga": 13.2}}, "structure": {"cell": {"a": 6.779, "b": 10.612, "c": 5.028}, "sites": [["Ir", "8j", 0.1973, 0.4281, 0], ["In", "8j", 0.1576, 0.6916, 0], ["Ga", "4a", 0, 0, 0.25]], "relaxed_in": "r²SCAN", "starting_structure": "a calculated one from the Alexandria database"}, "ground_state": {"method": "r²SCAN", "program": "our DFT code", "energy_above_hull_meV_per_atom": 89, "magnetic_order": "none"}, "notes_on_the_results": {"notes": ["The remaining notes are on the crystal's structure and ground state.", "The crystal lies 89 meV per atom above another structure of this formula, one from Alexandria in space group Immm."]}, "run_times": {"this_property": ["Our DFT code, r²SCAN single point with Bader charges (10 atoms, 576 k-points): 83 s on 4 vCPUs (Intel Xeon)."]}}